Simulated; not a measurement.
{"formula": "BaB6", "space_group": "Pm-3m", "property": "relaxed structure and ground state", "method": {"name": "B3LYP", "program": "dft", "in_general": "The crystal is relaxed with density functional theory in a plane-wave PAW code, using B3LYP, a hybrid functional that was fitted to molecules, with a fifth of exact exchange, with spin. DFT starts from a learned potential's guess (PET-MAD or PET-OMat) where that lies near the starting structure, and from the starting structure too where the guess goes far. A few collinear magnetic orders are tried wherever a moment survives, and the relaxation keeps the starting symmetry unless such an order lowers it. All this is at 0 K, for perfectly ordered crystals, without zero-point energy, spin–orbit coupling, a Hubbard U or long-range dispersion forces. Here r²SCAN relaxes each crystal first and searches its magnetic orders. B3LYP then relaxes it again on a coarser k-mesh, and its energy is corrected to the usual mesh by the change that r²SCAN shows between the two. In HSE06, where we tested it, that leaves an error of about 2 meV per atom in an insulator, and up to 20 in a metal. Where both functionals give a crystal no moments and a gap of over 0.15 eV, and r²SCAN shows that the coarser mesh displaces its structure, that is corrected in the same way."}, "structure": {"cell": {"a": 4.282}, "sites": [["Ba", "1a", 0, 0, 0], ["B", "6f", 0.2068, 0.5, 0.5]], "relaxed_in": "B3LYP", "starting_structure": "a measured one from the Crystallography Open Database", "before_relaxation": {"space_group": "Pm-3m", "cell": {"a": 4.268}, "sites": [["Ba", "1a", 0, 0, 0], ["B", "6f", 0.207, 0.5, 0.5]]}}, "values": {"volume_Å3_per_atom": 11.22, "density_g_per_cm3": 4.28, "formation_energy_eV_per_atom": -0.487, "band_gap_eV": 1.03, "least_direct_gap_eV": 1.03, "magnetic_order": "none"}, "measured": ["Measured at an unlisted temperature: a = 4.268 Å (Comptes Rendus Hebdomadaires des Seances de l'Academie des Sciences 234, 2621, 1952; COD 1009052). The relaxed volume is 1.0% larger. In the measured cell, the relaxed fractional coordinates put every atom within 0.01 Å of its measured place."], "notes_on_the_results": {"notes": ["Relaxed BaB₆: space group Pm-3m, 7 atoms in the primitive cell, 11.22 Å³ per atom, 4.28 g/cm³", "Neighbours: Ba has 24 B at 3.15 Å. B has 5 B (1 at 1.77 and 4 at 1.78 Å) and 4 Ba at 3.15 Å.", "Formation energy: −0.487 eV per atom, from bcc Ba (space group Im-3m) and α-rhombohedral B (space group R-3m).", "Magnetism: no moments.", "r²SCAN had relaxed the crystal to 11.10 Å³ per atom.", "Band gap (B3LYP): 1.03 eV, direct, at X. On this structure r²SCAN's gap is 0.11 eV, and direct."]}, "run_times": {"this_calculation": ["r²SCAN single point, 6 runs (7 atoms): from 1 s (5×5×5 k-mesh) to 7 s (108 k-points, spin-polarised) on 4 vCPUs (Intel Xeon), summing to 18 s.", "r²SCAN relaxation, 2 runs (7 atoms, 4 steps): 7 s (500 k-points) and 13 s (256 k-points) on 4 vCPUs (Intel Xeon).", "B3LYP relaxation (7 atoms, 5×5×5 k-mesh, 5 steps): 17 s on 16 vCPUs (AMD EPYC).", "r²SCAN single point with band energies, 3 runs (7 atoms, 250 k-points): from 2 s (bands at 3 k-points) to 3 s (bands at 11 k-points) on 4 vCPUs (Intel Xeon), summing to 8 s.", "B3LYP single point (7 atoms, 256 k-points): 5 s on 16 vCPUs (AMD EPYC).", "Together these used 8.9 vCPU-minutes."]}}